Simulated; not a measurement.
{"formula": "Na3Nd(BO3)2", "space_group": "P2_1/c", "property": "infrared spectrum", "method": {"name": "r²SCAN, from the harmonic vibrations at Γ and the Born charges", "program": "our DFT code", "known_error": "In our tests of r²SCAN on 200 measured infrared and Raman lines of 41 crystals, half of the frequencies were within 1.6% and nine in ten within 7%, soft ones worst, but no intensity was compared with a measurement; none of those tests used our PAW files with 4f in the core."}, "notes": ["By symmetry, the optical modes are 36Ag + 36Bg, seen in Raman spectra alone; and 35Au + 34Bu, seen in infrared spectra alone.", "Only a few kinds of bond are examined in naming a mode's motion, so it may also stretch others.", "The lines are at their harmonic, transverse frequencies. Stability away from Γ wasn't calculated. Intensities are areas, averaged over directions and for a mole of the formula as it's written. A relative one has the largest as 100, and is null where symmetry forbids the line. Brackets give the direction of the field that is absorbed. Only the main shares of the kinetic energy are given.", "The remaining notes are on the crystal's structure and ground state.", "Nd is calculated as trivalent, with its 4f electrons held in the core, so their moment and levels are left out. Its PAW file is pslibrary's, regenerated with an added f projector that was set by agreement with VASP.", "The gap in r²SCAN is usually too narrow, but the 4f levels that are left out, above all Pr's and Tb's, can really lie inside a wide gap, and make the real one narrower still."], "structure": {"cell": {"a": 6.624, "b": 8.756, "c": 12.047, "beta": 122.68}, "sites": [["Na", "4e", 0.0799, 0.1843, 0.1051], ["Na", "4e", 0.0811, 0.06, 0.3894], ["Na", "4e", 0.3236, 0.7323, 0.8427], ["Nd", "4e", 0.4868, 0.6157, 0.6442], ["B", "4e", 0.0826, 0.1012, 0.8618], ["B", "4e", 0.3651, 0.5672, 0.1237], ["O", "4e", 0.1129, 0.6028, 0.6286], ["O", "4e", 0.1229, 0.2169, 0.7982], ["O", "4e", 0.2468, 0.5197, 0.4118], ["O", "4e", 0.2895, 0.081, 0.6158], ["O", "4e", 0.3123, 0.6513, 0.015], ["O", "4e", 0.4913, 0.6358, 0.2477]], "relaxed_in": "r²SCAN", "starting_structure": "a measured one from the Crystallography Open Database"}, "values": {"infrared_active_lines": 69, "strongest_line_cm-1": 1299, "its_intensity_km_per_mol": 1576, "total_intensity_km_per_mol": 7143, "highest_polar_longitudinal_frequency_cm-1": 1399, "lines": [{"frequency_cm-1": 64, "symmetry": "Au (∥ b)", "relative_intensity": 1, "raman_active": false, "kinetic_energy": "O 66%, Na 20%"}, {"frequency_cm-1": 69, "symmetry": "Ag", "relative_intensity": null, "raman_active": true, "kinetic_energy": "O 55%, Nd 31%"}, {"frequency_cm-1": 70, "symmetry": "Bg", "relative_intensity": null, "raman_active": true, "kinetic_energy": "Nd 42%, Na 33%, O 23%"}, {"frequency_cm-1": 80, "symmetry": "Ag", "relative_intensity": null, "raman_active": true, "kinetic_energy": "Nd 44%, O 35%, Na 17%"}, {"frequency_cm-1": 82, "symmetry": "Au (∥ b)", "relative_intensity": 0, "raman_active": false, "kinetic_energy": "Nd 58%, O 26%"}, {"frequency_cm-1": 84, "symmetry": "Bu (⊥ b)", "relative_intensity": 1, "raman_active": false, "kinetic_energy": "O 60%, Na 32%"}, {"frequency_cm-1": 87, "symmetry": "Ag", "relative_intensity": null, "raman_active": true, "kinetic_energy": "Na 62%, Nd 24%"}, {"frequency_cm-1": 88, "symmetry": "Bu (⊥ b)", "relative_intensity": 3, "raman_active": false, "kinetic_energy": "O 47%, Na 39%"}, {"frequency_cm-1": 91, "symmetry": "Bg", "relative_intensity": null, "raman_active": true, "kinetic_energy": "Na 43%, O 36%, Nd 19%"}, {"frequency_cm-1": 107, "symmetry": "Au (∥ b)", "relative_intensity": 0, "raman_active": false, "kinetic_energy": "Na 50%, Nd 36%"}, {"frequency_cm-1": 107, "symmetry": "Bu (⊥ b)", "relative_intensity": 4, "raman_active": false, "kinetic_energy": "Na 82%"}, {"frequency_cm-1": 107, "symmetry": "Bg", "relative_intensity": null, "raman_active": true, "kinetic_energy": "Na 49%, Nd 26%, O 21%"}, {"frequency_cm-1": 107, "symmetry": "Au (∥ b)", "relative_intensity": 0, "raman_active": false, "kinetic_energy": "Na 55%, Nd 29%"}, {"frequency_cm-1": 108, "symmetry": "Ag", "relative_intensity": null, "raman_active": true, "kinetic_energy": "Na 63%, Nd 20%"}, {"frequency_cm-1": 116, "symmetry": "Ag", "relative_intensity": null, "raman_active": true, "kinetic_energy": "Nd 39%, Na 37%, O 22%"}, {"frequency_cm-1": 119, "symmetry": "Bu (⊥ b)", "relative_intensity": 0, "raman_active": false, "kinetic_energy": "O 52%, Nd 40%"}, {"frequency_cm-1": 119, "symmetry": "Bg", "relative_intensity": null, "raman_active": true, "kinetic_energy": "Na 36%, O 33%, Nd 31%"}, {"frequency_cm-1": 121, "symmetry": "Au (∥ b)", "relative_intensity": 0, "raman_active": false, "kinetic_energy": "Na 73%, O 24%"}, {"frequency_cm-1": 125, "symmetry": "Bg", "relative_intensity": null, "raman_active": true, "kinetic_energy": "Na 37%, O 32%, Nd 29%"}, {"frequency_cm-1": 126, "symmetry": "Ag", "relative_intensity": null, "raman_active": true, "kinetic_energy": "O 66%"}, {"frequency_cm-1": 131, "symmetry": "Bu (⊥ b)", "relative_intensity": 0, "raman_active": false, "kinetic_energy": "Na 62%, O 21%"}, {"frequency_cm-1": 132, "symmetry": "Bg", "relative_intensity": null, "raman_active": true, "kinetic_energy": "Na 54%, O 30%"}, {"frequency_cm-1": 140, "symmetry": "Ag", "relative_intensity": null, "raman_active": true, "kinetic_energy": "Na 73%, Nd 21%"}, {"frequency_cm-1": 142, "symmetry": "Au (∥ b)", "relative_intensity": 0, "raman_active": false, "kinetic_energy": "Na 53%, O 24%, Nd 21%"}, {"frequency_cm-1": 146, "symmetry": "Bg", "relative_intensity": null, "raman_active": true, "kinetic_energy": "Na 44%, Nd 31%, O 23%"}, {"frequency_cm-1": 148, "symmetry": "Au (∥ b)", "relative_intensity": 1, "raman_active": false, "kinetic_energy": "O 66%, Na 28%"}, {"frequency_cm-1": 149, "symmetry": "Bu (⊥ b)", "relative_intensity": 0, "raman_active": false, "kinetic_energy": "Na 63%, O 21%"}, {"frequency_cm-1": 151, "symmetry": "Ag", "relative_intensity": null, "raman_active": true, "kinetic_energy": "Na 79%, O 19%"}, {"frequency_cm-1": 153, "symmetry": "Bu (⊥ b)", "relative_intensity": 2, "raman_active": false, "kinetic_energy": "Na 46%, O 40%"}, {"frequency_cm-1": 156, "symmetry": "Au (∥ b)", "relative_intensity": 2, "raman_active": false, "kinetic_energy": "Na 51%, O 29%, Nd 17%"}, {"frequency_cm-1": 159, "symmetry": "Ag", "relative_intensity": null, "raman_active": true, "kinetic_energy": "Na 60%, Nd 19%, O 19%"}, {"frequency_cm-1": 166, "symmetry": "Bg", "relative_intensity": null, "raman_active": true, "kinetic_energy": "Na 52%, O 29%, Nd 15%"}, {"frequency_cm-1": 169, "symmetry": "Bg", "relative_intensity": null, "raman_active": true, "kinetic_energy": "Na 45%, O 44%"}, {"frequency_cm-1": 170, "symmetry": "Bu (⊥ b)", "relative_intensity": 2, "raman_active": false, "kinetic_energy": "Na 77%"}, {"frequency_cm-1": 172, "symmetry": "Ag", "relative_intensity": null, "raman_active": true, "kinetic_energy": "O 58%, Na 26%"}, {"frequency_cm-1": 174, "symmetry": "Au (∥ b)", "relative_intensity": 0, "raman_active": false, "kinetic_energy": "Na 51%, O 45%"}, {"frequency_cm-1": 174, "symmetry": "Bu (⊥ b)", "relative_intensity": 1, "raman_active": false, "kinetic_energy": "O 73%", "motion": "turns BO₃ groups"}, {"frequency_cm-1": 176, "symmetry": "Ag", "relative_intensity": null, "raman_active": true, "kinetic_energy": "O 46%, Na 42%"}, {"frequency_cm-1": 181, "symmetry": "Bg", "relative_intensity": null, "raman_active": true, "kinetic_energy": "Na 51%, O 35%"}, {"frequency_cm-1": 183, "symmetry": "Bu (⊥ b)", "relative_intensity": 3, "raman_active": false, "kinetic_energy": "Na 58%, O 30%"}, {"frequency_cm-1": 184, "symmetry": "Au (∥ b)", "relative_intensity": 2, "raman_active": false, "kinetic_energy": "Na 46%, O 44%"}, {"frequency_cm-1": 186, "symmetry": "Au (∥ b)", "relative_intensity": 0, "raman_active": false, "kinetic_energy": "O 55%, Na 39%"}, {"frequency_cm-1": 187, "symmetry": "Bg", "relative_intensity": null, "raman_active": true, "kinetic_energy": "Na 56%, O 33%"}, {"frequency_cm-1": 190, "symmetry": "Bg", "relative_intensity": null, "raman_active": true, "kinetic_energy": "Na 45%, O 36%, Nd 17%"}, {"frequency_cm-1": 195, "symmetry": "Au (∥ b)", "relative_intensity": 0, "raman_active": false, "kinetic_energy": "Na 45%, O 35%, Nd 16%"}, {"frequency_cm-1": 196, "symmetry": "Bu (⊥ b)", "relative_intensity": 4, "raman_active": false, "kinetic_energy": "O 62%, Na 26%"}, {"frequency_cm-1": 196, "symmetry": "Ag", "relative_intensity": null, "raman_active": true, "kinetic_energy": "Na 60%, O 30%"}, {"frequency_cm-1": 202, "symmetry": "Bg", "relative_intensity": null, "raman_active": true, "kinetic_energy": "O 62%, Na 29%"}, {"frequency_cm-1": 204, "symmetry": "Ag", "relative_intensity": null, "raman_active": true, "kinetic_energy": "O 51%, Na 37%"}, {"frequency_cm-1": 208, "symmetry": "Au (∥ b)", "relative_intensity": 9, "raman_active": false, "kinetic_energy": "Na 48%, O 46%"}, {"frequency_cm-1": 210, "symmetry": "Ag", "relative_intensity": null, "raman_active": true, "kinetic_energy": "Na 45%, O 41%"}, {"frequency_cm-1": 214, "symmetry": "Bg", "relative_intensity": null, "raman_active": true, "kinetic_energy": "O 62%, Na 25%"}, {"frequency_cm-1": 219, "symmetry": "Au (∥ b)", "relative_intensity": 0, "raman_active": false, "kinetic_energy": "Na 63%, O 31%"}, {"frequency_cm-1": 221, "symmetry": "Bu (⊥ b)", "relative_intensity": 5, "raman_active": false, "kinetic_energy": "Na 62%, O 29%"}, {"frequency_cm-1": 222, "symmetry": "Bg", "relative_intensity": null, "raman_active": true, "kinetic_energy": "Na 79%, O 15%"}, {"frequency_cm-1": 225, "symmetry": "Ag", "relative_intensity": null, "raman_active": true, "kinetic_energy": "O 48%, Na 39%"}, {"frequency_cm-1": 227, "symmetry": "Bu (⊥ b)", "relative_intensity": 7, "raman_active": false, "kinetic_energy": "Na 69%, O 28%"}, {"frequency_cm-1": 229, "symmetry": "Au (∥ b)", "relative_intensity": 0, "raman_active": false, "kinetic_energy": "O 48%, Na 43%"}, {"frequency_cm-1": 232, "symmetry": "Ag", "relative_intensity": null, "raman_active": true, "kinetic_energy": "O 49%, Na 41%"}, {"frequency_cm-1": 233, "symmetry": "Bu (⊥ b)", "relative_intensity": 6, "raman_active": false, "kinetic_energy": "Na 52%, O 30%"}, {"frequency_cm-1": 234, "symmetry": "Au (∥ b)", "relative_intensity": 0, "raman_active": false, "kinetic_energy": "O 49%, Na 41%"}, {"frequency_cm-1": 238, "symmetry": "Ag", "relative_intensity": null, "raman_active": true, "kinetic_energy": "O 50%, Na 35%"}, {"frequency_cm-1": 242, "symmetry": "Au (∥ b)", "relative_intensity": 2, "raman_active": false, "kinetic_energy": "O 60%, Na 31%"}, {"frequency_cm-1": 245, "symmetry": "Bg", "relative_intensity": null, "raman_active": true, "kinetic_energy": "O 66%, Na 19%"}, {"frequency_cm-1": 246, "symmetry": "Ag", "relative_intensity": null, "raman_active": true, "kinetic_energy": "O 52%, Na 40%"}, {"frequency_cm-1": 248, "symmetry": "Bg", "relative_intensity": null, "raman_active": true, "kinetic_energy": "Na 45%, O 44%"}, {"frequency_cm-1": 249, "symmetry": "Bu (⊥ b)", "relative_intensity": 10, "raman_active": false, "kinetic_energy": "O 57%, Na 22%, Nd 16%"}, {"frequency_cm-1": 254, "symmetry": "Au (∥ b)", "relative_intensity": 10, "raman_active": false, "kinetic_energy": "O 60%, Na 24%", "motion": "stretches Nd–O"}, {"frequency_cm-1": 257, "symmetry": "Bu (⊥ b)", "relative_intensity": 3, "raman_active": false, "kinetic_energy": "O 49%, Na 36%"}, {"frequency_cm-1": 264, "symmetry": "Bu (⊥ b)", "relative_intensity": 16, "raman_active": false, "kinetic_energy": "O 49%, Na 27%"}, {"frequency_cm-1": 266, "symmetry": "Bg", "relative_intensity": null, "raman_active": true, "kinetic_energy": "O 66%, Na 25%"}, {"frequency_cm-1": 267, "symmetry": "Ag", "relative_intensity": null, "raman_active": true, "kinetic_energy": "O 85%", "motion": "stretches Nd–O"}, {"frequency_cm-1": 274, "symmetry": "Bg", "relative_intensity": null, "raman_active": true, "kinetic_energy": "O 63%, Na 29%"}, {"frequency_cm-1": 274, "symmetry": "Au (∥ b)", "relative_intensity": 0, "raman_active": false, "kinetic_energy": "O 67%", "motion": "shifts BO₃ groups"}, {"frequency_cm-1": 279, "symmetry": "Ag", "relative_intensity": null, "raman_active": true, "kinetic_energy": "Na 45%, O 45%"}, {"frequency_cm-1": 284, "symmetry": "Bu (⊥ b)", "relative_intensity": 5, "raman_active": false, "kinetic_energy": "O 81%", "motion": "turns BO₃ groups"}, {"frequency_cm-1": 285, "symmetry": "Bg", "relative_intensity": null, "raman_active": true, "kinetic_energy": "O 50%, Na 43%"}, {"frequency_cm-1": 285, "symmetry": "Ag", "relative_intensity": null, "raman_active": true, "kinetic_energy": "O 76%", "motion": "stretches Nd–O"}, {"frequency_cm-1": 288, "symmetry": "Au (∥ b)", "relative_intensity": 7, "raman_active": false, "kinetic_energy": "O 67%, Na 16%", "motion": "stretches Nd–O"}, {"frequency_cm-1": 294, "symmetry": "Bu (⊥ b)", "relative_intensity": 7, "raman_active": false, "kinetic_energy": "O 69%, Na 18%", "motion": "stretches Nd–O"}, {"frequency_cm-1": 299, "symmetry": "Bg", "relative_intensity": null, "raman_active": true, "kinetic_energy": "O 81%", "motion": "turns BO₃ groups"}, {"frequency_cm-1": 300, "symmetry": "Bu (⊥ b)", "relative_intensity": 5, "raman_active": false, "kinetic_energy": "O 78%, Na 18%", "motion": "turns BO₃ groups"}, {"frequency_cm-1": 301, "symmetry": "Bg", "relative_intensity": null, "raman_active": true, "kinetic_energy": "O 74%", "motion": "stretches Nd–O"}, {"frequency_cm-1": 306, "symmetry": "Ag", "relative_intensity": null, "raman_active": true, "kinetic_energy": "O 79%", "motion": "shifts BO₃ groups"}, {"frequency_cm-1": 306, "symmetry": "Au (∥ b)", "relative_intensity": 5, "raman_active": false, "kinetic_energy": "O 52%, Na 35%"}, {"frequency_cm-1": 309, "symmetry": "Bu (⊥ b)", "relative_intensity": 3, "raman_active": false, "kinetic_energy": "O 68%, Na 16%, B 15%", "motion": "shifts BO₃ groups"}, {"frequency_cm-1": 320, "symmetry": "Ag", "relative_intensity": null, "raman_active": true, "kinetic_energy": "O 49%, Na 45%"}, {"frequency_cm-1": 328, "symmetry": "Bg", "relative_intensity": null, "raman_active": true, "kinetic_energy": "O 58%, Na 24%"}, {"frequency_cm-1": 328, "symmetry": "Au (∥ b)", "relative_intensity": 2, "raman_active": false, "kinetic_energy": "O 72%, Na 20%", "motion": "turns BO₃ groups"}, {"frequency_cm-1": 332, "symmetry": "Bu (⊥ b)", "relative_intensity": 8, "raman_active": false, "kinetic_energy": "O 62%, Na 26%", "motion": "shifts BO₃ groups"}, {"frequency_cm-1": 338, "symmetry": "Au (∥ b)", "relative_intensity": 1, "raman_active": false, "kinetic_energy": "O 68%, Na 24%", "motion": "stretches Nd–O"}, {"frequency_cm-1": 339, "symmetry": "Ag", "relative_intensity": null, "raman_active": true, "kinetic_energy": "O 83%", "motion": "turns BO₃ groups"}, {"frequency_cm-1": 346, "symmetry": "Bg", "relative_intensity": null, "raman_active": true, "kinetic_energy": "O 65%, Na 17%", "motion": "shifts BO₃ groups"}, {"frequency_cm-1": 572, "symmetry": "Bu (⊥ b)", "relative_intensity": 0, "raman_active": false, "kinetic_energy": "O 93%", "motion": "bends BO₃ groups"}, {"frequency_cm-1": 575, "symmetry": "Au (∥ b)", "relative_intensity": 1, "raman_active": false, "kinetic_energy": "O 92%", "motion": "bends BO₃ groups"}, {"frequency_cm-1": 583, "symmetry": "Bg", "relative_intensity": null, "raman_active": true, "kinetic_energy": "O 93%", "motion": "bends BO₃ groups"}, {"frequency_cm-1": 588, "symmetry": "Ag", "relative_intensity": null, "raman_active": true, "kinetic_energy": "O 92%", "motion": "bends BO₃ groups"}, {"frequency_cm-1": 608, "symmetry": "Ag", "relative_intensity": null, "raman_active": true, "kinetic_energy": "O 93%", "motion": "bends BO₃ groups"}, {"frequency_cm-1": 608, "symmetry": "Au (∥ b)", "relative_intensity": 6, "raman_active": false, "kinetic_energy": "O 93%", "motion": "bends BO₃ groups"}, {"frequency_cm-1": 617, "symmetry": "Bu (⊥ b)", "relative_intensity": 2, "raman_active": false, "kinetic_energy": "O 93%", "motion": "bends BO₃ groups"}, {"frequency_cm-1": 623, "symmetry": "Bg", "relative_intensity": null, "raman_active": true, "kinetic_energy": "O 94%", "motion": "bends BO₃ groups"}, {"frequency_cm-1": 623, "symmetry": "Au (∥ b)", "relative_intensity": 1, "raman_active": false, "kinetic_energy": "O 93%", "motion": "bends BO₃ groups"}, {"frequency_cm-1": 625, "symmetry": "Bu (⊥ b)", "relative_intensity": 3, "raman_active": false, "kinetic_energy": "O 92%", "motion": "bends BO₃ groups"}, {"frequency_cm-1": 629, "symmetry": "Ag", "relative_intensity": null, "raman_active": true, "kinetic_energy": "O 92%", "motion": "bends BO₃ groups"}, {"frequency_cm-1": 630, "symmetry": "Bg", "relative_intensity": null, "raman_active": true, "kinetic_energy": "O 92%", "motion": "bends BO₃ groups"}, {"frequency_cm-1": 639, "symmetry": "Ag", "relative_intensity": null, "raman_active": true, "kinetic_energy": "O 93%", "motion": "bends BO₃ groups"}, {"frequency_cm-1": 653, "symmetry": "Au (∥ b)", "relative_intensity": 0, "raman_active": false, "kinetic_energy": "O 91%", "motion": "bends BO₃ groups"}, {"frequency_cm-1": 654, "symmetry": "Bg", "relative_intensity": null, "raman_active": true, "kinetic_energy": "O 94%", "motion": "bends BO₃ groups"}, {"frequency_cm-1": 660, "symmetry": "Bu (⊥ b)", "relative_intensity": 0, "raman_active": false, "kinetic_energy": "O 92%", "motion": "bends BO₃ groups"}, {"frequency_cm-1": 745, "symmetry": "Au (∥ b)", "relative_intensity": 0, "raman_active": false, "kinetic_energy": "B 80%, O 19%", "motion": "bends BO₃ groups"}, {"frequency_cm-1": 746, "symmetry": "Bu (⊥ b)", "relative_intensity": 5, "raman_active": false, "kinetic_energy": "B 80%, O 20%", "motion": "bends BO₃ groups"}, {"frequency_cm-1": 749, "symmetry": "Ag", "relative_intensity": null, "raman_active": true, "kinetic_energy": "B 79%, O 21%", "motion": "bends BO₃ groups"}, {"frequency_cm-1": 750, "symmetry": "Bg", "relative_intensity": null, "raman_active": true, "kinetic_energy": "B 78%, O 21%", "motion": "bends BO₃ groups"}, {"frequency_cm-1": 758, "symmetry": "Bu (⊥ b)", "relative_intensity": 4, "raman_active": false, "kinetic_energy": "B 81%, O 19%", "motion": "bends BO₃ groups"}, {"frequency_cm-1": 759, "symmetry": "Ag", "relative_intensity": null, "raman_active": true, "kinetic_energy": "B 81%, O 19%", "motion": "bends BO₃ groups"}, {"frequency_cm-1": 760, "symmetry": "Bg", "relative_intensity": null, "raman_active": true, "kinetic_energy": "B 80%, O 20%", "motion": "bends BO₃ groups"}, {"frequency_cm-1": 760, "symmetry": "Au (∥ b)", "relative_intensity": 1, "raman_active": false, "kinetic_energy": "B 80%, O 19%", "motion": "bends BO₃ groups"}, {"frequency_cm-1": 912, "symmetry": "Bu (⊥ b)", "relative_intensity": 0, "raman_active": false, "kinetic_energy": "O 99%", "motion": "stretches B–O symmetrically"}, {"frequency_cm-1": 914, "symmetry": "Bg", "relative_intensity": null, "raman_active": true, "kinetic_energy": "O 99%", "motion": "stretches B–O symmetrically"}, {"frequency_cm-1": 919, "symmetry": "Au (∥ b)", "relative_intensity": 0, "raman_active": false, "kinetic_energy": "O 99%", "motion": "stretches B–O symmetrically"}, {"frequency_cm-1": 919, "symmetry": "Ag", "relative_intensity": null, "raman_active": true, "kinetic_energy": "O 99%", "motion": "stretches B–O symmetrically"}, {"frequency_cm-1": 928, "symmetry": "Au (∥ b)", "relative_intensity": 0, "raman_active": false, "kinetic_energy": "O 98%", "motion": "stretches B–O symmetrically"}, {"frequency_cm-1": 929, "symmetry": "Bu (⊥ b)", "relative_intensity": 0, "raman_active": false, "kinetic_energy": "O 98%", "motion": "stretches B–O symmetrically"}, {"frequency_cm-1": 931, "symmetry": "Ag", "relative_intensity": null, "raman_active": true, "kinetic_energy": "O 99%", "motion": "stretches B–O symmetrically"}, {"frequency_cm-1": 932, "symmetry": "Bg", "relative_intensity": null, "raman_active": true, "kinetic_energy": "O 99%", "motion": "stretches B–O symmetrically"}, {"frequency_cm-1": 1190, "symmetry": "Au (∥ b)", "relative_intensity": 52, "raman_active": false, "kinetic_energy": "B 73%, O 27%", "motion": "stretches B–O antisymmetrically"}, {"frequency_cm-1": 1196, "symmetry": "Ag", "relative_intensity": null, "raman_active": true, "kinetic_energy": "B 73%, O 27%", "motion": "stretches B–O antisymmetrically"}, {"frequency_cm-1": 1201, "symmetry": "Bu (⊥ b)", "relative_intensity": 10, "raman_active": false, "kinetic_energy": "B 73%, O 27%", "motion": "stretches B–O antisymmetrically"}, {"frequency_cm-1": 1210, "symmetry": "Bg", "relative_intensity": null, "raman_active": true, "kinetic_energy": "B 73%, O 27%", "motion": "stretches B–O antisymmetrically"}, {"frequency_cm-1": 1221, "symmetry": "Au (∥ b)", "relative_intensity": 5, "raman_active": false, "kinetic_energy": "B 74%, O 26%", "motion": "stretches B–O antisymmetrically"}, {"frequency_cm-1": 1224, "symmetry": "Ag", "relative_intensity": null, "raman_active": true, "kinetic_energy": "B 74%, O 26%", "motion": "stretches B–O antisymmetrically"}, {"frequency_cm-1": 1233, "symmetry": "Bu (⊥ b)", "relative_intensity": 53, "raman_active": false, "kinetic_energy": "B 73%, O 27%", "motion": "stretches B–O antisymmetrically"}, {"frequency_cm-1": 1266, "symmetry": "Bg", "relative_intensity": null, "raman_active": true, "kinetic_energy": "B 72%, O 28%", "motion": "stretches B–O antisymmetrically"}, {"frequency_cm-1": 1298, "symmetry": "Ag", "relative_intensity": null, "raman_active": true, "kinetic_energy": "B 75%, O 25%", "motion": "stretches B–O antisymmetrically"}, {"frequency_cm-1": 1299, "symmetry": "Bu (⊥ b)", "relative_intensity": 100, "raman_active": false, "kinetic_energy": "B 74%, O 26%", "motion": "stretches B–O antisymmetrically"}, {"frequency_cm-1": 1301, "symmetry": "Au (∥ b)", "relative_intensity": 2, "raman_active": false, "kinetic_energy": "B 74%, O 26%", "motion": "stretches B–O antisymmetrically"}, {"frequency_cm-1": 1309, "symmetry": "Bg", "relative_intensity": null, "raman_active": true, "kinetic_energy": "B 75%, O 25%", "motion": "stretches B–O antisymmetrically"}, {"frequency_cm-1": 1310, "symmetry": "Ag", "relative_intensity": null, "raman_active": true, "kinetic_energy": "B 74%, O 26%", "motion": "stretches B–O antisymmetrically"}, {"frequency_cm-1": 1316, "symmetry": "Bg", "relative_intensity": null, "raman_active": true, "kinetic_energy": "B 74%, O 26%", "motion": "stretches B–O antisymmetrically"}, {"frequency_cm-1": 1325, "symmetry": "Au (∥ b)", "relative_intensity": 46, "raman_active": false, "kinetic_energy": "B 74%, O 26%", "motion": "stretches B–O antisymmetrically"}, {"frequency_cm-1": 1346, "symmetry": "Bu (⊥ b)", "relative_intensity": 19, "raman_active": false, "kinetic_energy": "B 73%, O 27%", "motion": "stretches B–O antisymmetrically"}]}, "ground_state": {"method": "r²SCAN", "program": "our DFT code", "energy_above_hull_meV_per_atom": 0, "magnetic_order_without_4f_moments": "none"}, "notes_on_the_results": {"notes": ["The Born charges, as means over directions and each element's atoms, are 1.09 for Na, 3.74 for Nd, 1.81 for B and −1.77 for O. A line's dipole needn't follow from the mean Born charges, since their principal values run from 0.31 to 3.16 for B and from −3.45 to −0.97 for O."]}, "run_times": {"this_property": ["Our DFT code, r²SCAN DFPT Γ-point phonons, permittivity and Born charges with their ground state (48 atoms, 24 k-points): 68 min on 16 vCPUs (Intel Xeon)."]}}